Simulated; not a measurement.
{"formula": "ZnIrAsO6", "space_group": "P-31c", "property": "magnetic moments under pressure", "method": {"name": "r²SCAN, from cells of slightly less and more volume with the shape and atoms relaxed, at 0 K", "program": "dft", "known_error": "In our tests of r²SCAN on three strongly magnetic metals, the net moment's fall with pressure was within 12% of the measured one in two of them, but three times too small in YFe₂, and in 29 crystals whose d ln m/d ln V was 1 or more, another meta-GGA found no magnetic order in half, and typically differed by a factor of two in the rest."}, "notes": ["The values leave out spin–orbit coupling.", "The remaining notes are on the crystal's structure and ground state.", "Without a U, r²SCAN can turn an insulating oxide or halide with moments into a metal.", "The magnetic orders were compared without spin–orbit coupling, which is strong on Ir, and can change which is lowest.", "r²SCAN can give a metal moments that are too large, or that the real one lacks, and can choose the wrong order."], "caution": "The crystal's structure or ground state is in some doubt; see the notes after the results.", "values": {"log_moment_slope_with_log_volume": 0.31, "hydrostatic_bulk_modulus_GPa": 147}, "structure": {"cell": {"a": 4.982, "c": 8.78}, "sites": [["Zn", "2b", 0, 0, 0], ["Ir", "2c", "1/3", "2/3", 0.25], ["As", "2d", "2/3", "1/3", 0.25], ["O", "12i", 0.0166, 0.3628, 0.6351]], "relaxed_in": "r²SCAN", "starting_structure": "a calculated one from the Alexandria database"}, "ground_state": {"method": "r²SCAN", "program": "dft", "energy_above_hull_meV_per_atom": 70, "magnetic_order": "antiferromagnetic"}, "notes_on_the_results": {"notes": ["With 2% less and more volume (steps of 0.02 in ln V), and the shape and atoms relaxed, in the same magnetic order, the pressure changes by +3.10 and −2.79 GPa, which is a bulk modulus of 147 GPa. Each 1% of volume changes a by 0.18% and c by 0.65%.", "The integral of the spin density's size, which is 0.22 μB per atom, changes by −0.64% when squeezed and by +0.60% when stretched, so d ln m/d ln V is 0.31.", "The remaining notes are on the crystal's structure and ground state.", "The Ir ions lie on a symmetry axis and, by a rough count from the net moment, may have their d level partly filled, and no run started from a Jahn–Teller distortion that alternates from ion to ion. So r²SCAN could have missed a gap that needs such a distortion, or an order of the orbitals or charges.", "Spin–orbit coupling takes the ground state's density of states at the Fermi level from 0.09 to 0.12 per eV per atom.", "By the formula's charges, its Ir has four 5d electrons, and in an octahedron spin–orbit coupling usually leaves such an ion with no moment (J = 0). So the real crystal may well have no moments on Ir, and no order of them. In our tests K₂OsBr₆ and Ba₂YIrO₆ kept their moments even with the coupling, though both are really non-magnetic (Warzanowski et al., doi:10.1103/PhysRevB.108.125120, 2023; and Hammerath et al., arXiv:1707.06027, 2017)."]}, "run_times": {"this_property": ["r²SCAN relaxation in a fixed cell, 5 runs (18 atoms, 600 k-points, spin-polarised): from 37 s (1 step) to 59 s (4 steps) on 16 vCPUs (AMD EPYC), summing to 3.9 min."]}}